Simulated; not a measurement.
{"formula": "Sr3O(CO4)", "space_group": "I4/mcm", "property": "point defect", "of": {"defect": "interstitial H"}, "method": {"name": "HSE06 supercell at one k-point, with the atoms held where r²SCAN left them after a search in PBEsol, and corrected for its size", "program": "VASP 6.6.1, with our DFT code for the band gap and the permittivities, and pydefect 0.10.1 for the correction", "known_error": "Hydrogen's levels were 0.09 eV from measured ones on average in eight semiconductors, though in wide gaps it came out deep where a shallow state is also seen."}, "notes": ["Charges from +1 to −1 were calculated, in a supercell of 72 atoms whose images lie 9.6 Å apart. There, at one mean-value k-point, away from Γ, VASP relaxed twelve defect structures with PBEsol, and then, with r²SCAN, the best at each charge that the defect held. A relaxation stops, often at its first step in the second functional, once it is predicted to gain under 4 meV more in the first or 8 meV in the second, and that gain is counted. One that runs out of steps may have up to 50 meV left. The size correction (after Kumagai and Oba) uses a static permittivity of 13.6 to 17.1 by axis.", "Only its likeliest places were calculated, so a lower one may have been missed. Only the nearest neighbours are listed, so longer bonds may be left out.", "The remaining notes are on the crystal's structure and ground state.", "The gap in r²SCAN is typically 20 to 30% too narrow, by our tests."], "caution": "Some of these results are doubtful; see the notes after them.", "structure": {"cell": {"a": 6.816, "c": 10.023}, "sites": [["Sr", "4a", 0, 0, 0.25], ["Sr", "8h", 0.1814, 0.6814, 0], ["C", "4b", 0, 0.5, 0.25], ["O", "4c", 0, 0, 0], ["O", "16l", 0.1182, 0.6182, 0.3328]], "relaxed_in": "r²SCAN", "starting_structure": "a guess, made by putting other elements into a known structure and scaling its cell"}, "values": {"host_band_gap_eV": 6.58, "stable_charges": [1, -1], "transition_levels": [{"charges": "+1/-1", "above_valence_band_eV": 3.9, "below_conduction_band_eV": 2.69}]}, "ground_state": {"method": "r²SCAN", "program": "our DFT code", "energy_above_hull_meV_per_atom": 71, "magnetic_order": "none"}, "notes_on_the_results": {"notes": ["VASP then ran HSE06 on three of the defect's structures and on the perfect cell, with the atoms held. Those are the states that were stable in r²SCAN or might become so, and the hybrid hasn't tested any other charge. The valence-band top is the perfect cell's highest level, moved by r²SCAN's step from its k-point to the true top, and the gap of 6.6 eV is HSE06's by our DFT code.", "As the Fermi level rises through the gap, the defect's charge goes from +1 to −1. (+1/−1) lies 3.90 eV above the valence-band top and 2.69 eV below the conduction-band bottom. It takes more than one electron at once (negative U), and there the charge 0 lies 1.20 eV higher.", "Counting from the valence-band top, the study from r²SCAN's energies, in the same gap, has (+1/−1) at 3.88 eV.", "At a charge of +1, it has 1 O at 0.98 Å. At a charge of −1, it has 3 Sr at 2.06 to 2.27 Å and 2 O at 2.26 to 2.32 Å, and 4 Sr atoms have moved 0.5 to 0.7 Å off their sites.", "HSE06 often makes so wide a gap too narrow, by a few tenths of an eV or, in the widest, by over 2 eV, so levels may lie further from one edge or both than is given, and one just inside the true gap may be missed."]}, "run_times": {"this_property": ["Our DFT code, r²SCAN single point (18 atoms, 75 k-points): 6 s on 4 vCPUs (Intel Xeon).", "Our DFT code, HSE06 single point with band energies (18 atoms, 3×3×3 k-mesh, bands at 2 k-points): 27 s on 16 vCPUs (AMD EPYC).", "Our DFT code, r²SCAN single point with band energies (18 atoms, 75 k-points, bands at 4 k-points): 13 s on 4 vCPUs (Intel Xeon).", "Our DFT code, r²SCAN DFPT Γ-point phonons, permittivity and Born charges with their ground state (18 atoms, 75 k-points, further k-points of its own for the field's response): 41 s on 16 vCPUs (Intel Xeon).", "pydefect, finite-size charge corrections, 14 runs: 2 to 3 s each on 4 vCPUs (AMD EPYC), summing to 30 s.", "Its runs, timed or not, include those on the perfect crystal, and the semilocal search for the defect's structures."]}}